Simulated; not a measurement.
{"formula": "Ba3GdFe2O9", "space_group": "P3m1", "property": "band gap", "method": {"name": "HSE06, without phonons or spin–orbit coupling", "program": "dft", "known_error": "In our tests on 44 magnetic insulators of 3d metals, HSE06 missed the measured gap, mostly an edge of absorption, by 0.7 eV on average, and was usually too wide."}, "notes": ["The least direct gap is taken within one spin.", "HSE06's band edges were sought on its k-mesh, at points where the ground state's bands lie at or near their edges, and where its own levels pointed to a narrower gap. So a place that symmetry doesn't fix is usually taken from those bands, and is only rough.", "HSE06 can hold up moments and open a false gap in a compound that is really a metal, as many with one d electron or a mixed valence are.", "HSE06 with spin–orbit coupling isn't set up here for magnets.", "Coordinates of k are in the reciprocal axes of the conventional cell.", "The remaining notes are on the crystal's structure and ground state.", "r²SCAN+U can choose the wrong magnetic order, or give one to a crystal that really has none."], "structure": {"cell": {"a": 5.84, "c": 14.449}, "sites": [["Ba", "1a", 0, 0, 0], ["Ba", "1a", 0, 0, 0.4988], ["Ba", "1b", "1/3", "2/3", 0.1508], ["Ba", "1b", "1/3", "2/3", 0.8541], ["Ba", "1c", "2/3", "1/3", 0.3417], ["Ba", "1c", "2/3", "1/3", 0.6595], ["Gd", "1a", 0, 0, 0.2484], ["Gd", "1a", 0, 0, 0.7495], ["Fe", "1b", "1/3", "2/3", 0.409], ["Fe", "1b", "1/3", "2/3", 0.5891], ["Fe", "1c", "2/3", "1/3", 0.0905], ["Fe", "1c", "2/3", "1/3", 0.907], ["O", "3d", 0.1797, 0.8203, 0.6554], ["O", "3d", 0.1807, 0.8193, 0.3423], ["O", "3d", 0.4763, 0.5237, 0.4963], ["O", "3d", 0.5202, 0.4798, 0.0102], ["O", "3d", 0.8187, 0.1813, 0.1637], ["O", "3d", 0.8269, 0.1731, 0.8383]], "relaxed_in": "r²SCAN+U (U = 2.5 eV on Fe)", "starting_structure": "a guess, made by putting other elements into another crystal's structure, and relaxing or resizing it with learned potentials"}, "values": {"band_gap_eV": 0.9, "gap_type": "indirect, but nearly direct", "valence_top_at": "near k = (0.17, 0.17, 0)", "conduction_bottom_at": "near k = (0, 0.32, 0.23)", "least_direct_gap_eV": 0.93, "least_direct_gap_at": "near k = (0.17, 0.17, 0)", "band_gap_with_spin_orbit_eV": null, "sizes_of_the_largest_moments_within_atomic_spheres_μB": {"Gd": 6.83, "Fe": 3.86, "O": 0.12}}, "ground_state": {"method": "r²SCAN+U", "program": "dft", "energy_above_hull_meV_per_atom": 11, "band_gap_eV": 0.4, "magnetic_order": "ferrimagnetic"}, "notes_on_the_results": {"notes": ["At their nearest, the two edges' k-points lie 0.22 Å⁻¹ apart.", "Both edges belong to the majority spin.", "The remaining notes are on the crystal's structure and ground state.", "The crystal's relaxation began in space group P6_3/mmc with 30 atoms in the primitive cell, and didn't keep that symmetry.", "Against the structure on which the magnetic orders were first compared, the lowest one's relaxation shifts atoms by up to 0.14 Å."]}, "run_times": {"this_property": ["HSE06 single point with band energies, 2 runs (30 atoms, 36 k-points, bands at 6 k-points, spin-polarised): 2.5 to 5.1 min each on 32 vCPUs (Intel Xeon).", "PBEsol+U single point, 6 runs (30 atoms, 9 k-points, spin-polarised): 37 to 80 s each on 4 vCPUs (Intel Xeon), summing to 6.5 min.", "PBEsol+U search for the lowest filling of the orbitals (30 atoms, 9 k-points, spin-polarised, light settings): 80 s on 4 vCPUs (Intel Xeon).", "Together these used 4.6 vCPU-hours."]}}